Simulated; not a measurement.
{"formula": "Ca3PdSn3Bi2", "space_group": "P-62m", "property": "relaxed structure and formation energy", "method": {"name": "r²SCAN+rVV10", "program": "dft"}, "notes": ["A learned potential took the relaxation's first steps, and DFT finished it. No distortion of lower symmetry was looked for, except any that an order of spins or orbitals brings, so the crystal may be unstable against one.", "The hull is built from a list of measured and predicted phases of these elements, in the same method. Most of those were relaxed by a learned potential and then loosely by DFT, which in a few left the potential's cell as it was.", "In our tests the cohesive energies of 22 transition metals missed by 0.4 eV per atom on average, and a compound carries its elements' errors in proportion.", "Without spin–orbit coupling, which lowers free atoms of Tl, Pb, Bi and Po, the cohesive energy is too high.", "The states at the Fermi level are averaged over about 0.1 eV.", "Our list of phases has no other structure of this formula, so none was compared."], "caution": "Some of these results are doubtful; see the notes after them.", "values": {"formation_energy_eV_per_atom": -0.679, "energy_above_hull_meV_per_atom": 57, "cohesive_energy_eV_per_atom": 3.63, "band_gap_eV": 0.0, "states_at_fermi_level_per_eV_per_atom": 0.42, "unenhanced_sommerfeld_coefficient_mJ_per_K2_per_mol_of_atoms": 0.98, "density_g_per_cm3": 6.73, "volume_Å3_per_atom": 27.42, "magnetic_order": "none", "formation_energy_with_spin_orbit_eV_per_atom": -0.673, "band_gap_with_spin_orbit_eV": 0.0, "states_at_fermi_level_with_spin_orbit_per_eV_per_atom": 0.42, "dimensions_of_bonding": 3, "is_polar": false, "nearest_neighbours_Å": {"Pd–Sn": 2.85, "Ca–Pd": 3.1, "Sn–Bi": 3.21}, "neighbours": {"Ca": "1 Pd at 3.10 Å, 4 Bi at 3.33 Å and 6 Sn (4 at 3.48 and 2 at 3.84 Å)", "Pd": "6 Sn at 2.85 Å and 3 Ca at 3.10 Å", "Sn": "2 Pd at 2.85 Å, 2 Sn at 3.12 Å, 2 Bi at 3.21 Å and 6 Ca (4 at 3.48 and 2 at 3.84 Å)", "Bi": "3 Sn at 3.21 Å and 6 Ca at 3.33 Å"}, "lowest_mixture_of_other_formulas": [{"formula": "Ca11Bi10", "space_group": "I4/mmm", "share_of_atoms": 0.467, "formation_energy_eV_per_atom": -0.98, "structure_is_from": "the Materials Project"}, {"formula": "Ca2Pd3Sn5", "space_group": "Cmc2_1", "share_of_atoms": 0.222, "formation_energy_eV_per_atom": -0.687, "structure_is_from": "Alexandria"}, {"formula": "CaPdSn2", "space_group": "Cmcm", "share_of_atoms": 0.178, "formation_energy_eV_per_atom": -0.711, "structure_is_from": "the Materials Project"}, {"formula": "Sn", "share_of_atoms": 0.133}], "energy_above_that_mixture_meV_per_atom": 57}, "structure": {"cell": {"a": 8.045, "c": 4.402}, "sites": [["Ca", "3f", 0.3852, 0, 0], ["Pd", "1a", 0, 0, 0], ["Sn", "3g", 0.7758, 0, 0.5], ["Bi", "2d", "1/3", "2/3", 0.5]], "relaxed_in": "r²SCAN+rVV10", "before_relaxation": {"source": "a calculated one from the Alexandria database", "space_group": "P-62m", "cell": {"a": 8.109, "c": 4.496}, "sites": [["Ca", "3f", 0.3842, 0, 0], ["Pd", "1a", 0, 0, 0], ["Sn", "3g", 0.7744, 0, 0.5], ["Bi", "2d", "1/3", "2/3", 0.5]]}}, "notes_on_the_results": {"notes": ["The values with spin–orbit coupling rest on a further run, with no atom moved. All the others leave it out. The coupling's change in the states at the Fermi level is only rough, above all near a band's edge, since its tetrahedra aren't corrected for the bands' curvature.", "In a separate calculation of its elastic constants at 0 K, a strain lowered the structure's energy, so it came out mechanically unstable. These values are for it undistorted.", "The formation energy is relative to fcc Ca, fcc Pd (ferromagnetic in r²SCAN+rVV10, unlike the real metal; the moments lower that metal by about 10 meV per Pd atom), grey Sn and rhombohedral Bi.", "No moments survive from a start with parallel spins."], "on_the_method": {"known_error": "On compounds with a large volume per atom in our tests, it missed measured formation enthalpies by 0.06 eV per atom and volumes by 1.7% on average. Its competing phases and elements may have used any of our builds. Put on one zero, their energies agreed within 0.13 meV per atom in nine of ten, but about one magnetic run in fifty ended in another state."}}, "run_times": {"relaxation_and_ground_state": ["The learned potential PET-MAD, first guess at the structure, which DFT may not use (9 atoms): 15 s on 4 vCPUs (AMD EPYC).", "r²SCAN+rVV10 single point, 4 runs (9 atoms): from 15 s (200 k-points, light settings) to 24 s (200 k-points, spin-polarised, light settings) on 4 vCPUs (AMD EPYC), summing to 85 s.", "r²SCAN+rVV10 relaxation, 2 runs (9 atoms, 4 steps): 10 s (225 k-points) and 13 s (396 k-points) on 16 vCPUs (AMD EPYC).", "r²SCAN+rVV10 single point with band energies (9 atoms, 225 k-points, bands at 98 k-points): 15 s on 16 vCPUs (AMD EPYC).", "r²SCAN+rVV10 single point with density of states (9 atoms, 112 k-points, 896-point k-mesh for the density of states): 11 s on 16 vCPUs (AMD EPYC).", "r²SCAN+rVV10+SOC single point with density of states (9 atoms, 112 k-points, 896-point k-mesh for the density of states): 31 s on 16 vCPUs (AMD EPYC).", "Together these used 28 vCPU-minutes."]}}